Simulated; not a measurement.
{"formula": "CaFeSi2O6", "space_group": "C2/c", "property": "a calculation that gave no result", "of": "the electronic and static permittivities, Born charges and optical vibrations at Γ", "method": {"name": "the dielectric response, starting from the crystal as relaxed in r²SCAN", "program": "our DFT code", "in_general": "Perturbation theory gives the electronic permittivity and, except in most magnets, the Born charges. Where it can't take the ground state's functional, another stands in. Harmonic vibrations give the ions' part. Against measurements, r²SCAN's electronic permittivity was typically 5% off (HSE06's 2%), at worst 31% high or 66% low, and the top frequency 3%. Across 120 crystals, r²SCAN's static permittivity was typically 4% off below 20, and 21% above. Our DFT code gives the electrons' response and force constants. A repeat uses VASP. Our own scripts take slopes where runs give only forces or Berry phases, impose symmetry and sum rules, find the modes, and apply Gonze and Lee's formulas."}, "notes": ["Its times may leave out other runs that it had begun."], "structure": {"cell": {"a": 9.85, "b": 8.991, "c": 5.237, "beta": 104.45}, "sites": [["Ca", "4e", 0, 0.2001, 0.25], ["Fe", "4e", 0, 0.5898, 0.25], ["Si", "8f", 0.2115, 0.0932, 0.7671], ["O", "8f", 0.1203, 0.4085, 0.1541], ["O", "8f", 0.1357, 0.2475, 0.6763], ["O", "8f", 0.1495, 0.0202, 0.0081]], "relaxed_in": "r²SCAN", "starting_structure": "a measured one from the Crystallography Open Database"}, "notes_on_the_results": {"notes": ["The electrons settled in another state."]}, "run_times": {"this_calculation": ["Our DFT code, r²SCAN single point with Berry-phase polarisation, 2 runs (40 atoms, 120 k-points, spin-polarised): 5.3 to 26 min each on 16 vCPUs."]}}